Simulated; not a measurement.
{"formula": "Hf2VB6", "space_group": "P6/mmm", "property": "relaxed structure and formation energy", "method": {"name": "r²SCAN", "program": "dft", "known_error": "On magnetic metals in our tests, it missed measured formation enthalpies by 0.08 eV per atom and volumes by 2% on average. Its competing phases and elements may have used any of our builds. Put on one zero, their energies agreed within 0.13 meV per atom in nine of ten, but about one magnetic run in fifty ended in another state."}, "notes": ["A learned potential took the relaxation's first steps, and DFT finished it. No distortion of lower symmetry was looked for, except any that an order of spins or orbitals brings, so the crystal may be unstable against one.", "The values with spin–orbit coupling rest on a further run, with no atom moved and the spins started along c. All the others leave it out.", "The hull is built from a list of measured and predicted phases of these elements, in the same method. Most of those were relaxed by a learned potential and then loosely by DFT, which in a few left the potential's cell as it was.", "In our tests the cohesive energies of 22 transition metals missed by 0.4 eV per atom on average, and a compound carries its elements' errors in proportion.", "The states at the Fermi level are averaged over about 0.1 eV.", "The formation energy is relative to hcp Hf, bcc V and α-rhombohedral B.", "Our list of phases has no other structure of this formula, so none was compared.", "r²SCAN can give a metal moments that are too large, or that the real one lacks, and can choose the wrong order."], "values": {"formation_energy_eV_per_atom": -0.914, "energy_above_hull_meV_per_atom": 57, "cohesive_energy_eV_per_atom": 6.97, "band_gap_eV": 0.0, "states_at_fermi_level_per_eV_per_atom": 0.21, "unenhanced_sommerfeld_coefficient_mJ_per_K2_per_mol_of_atoms": 0.51, "density_g_per_cm3": 9.36, "volume_Å3_per_atom": 9.32, "magnetic_order": "antiferromagnetic", "kind_of_order_is_decided_in_this_method": true, "net_moment_μB_per_formula_unit": 0.0, "formation_energy_with_spin_orbit_eV_per_atom": -0.914, "band_gap_with_spin_orbit_eV": 0.0, "states_at_fermi_level_with_spin_orbit_per_eV_per_atom": 0.21, "dimensions_of_bonding": 3, "is_polar": false, "nearest_neighbours_Å": {"B–B": 1.75, "V–B": 2.44, "Hf–B": 2.47}, "neighbours": {"Hf": "12 B at 2.47 Å, 5 Hf (3 at 3.08 and 2 at 3.41 Å) and 3 V at 3.08 Å", "V": "12 B at 2.44 Å and 6 Hf at 3.08 Å", "B": "3 B (2 at 1.75 and 1 at 1.84 Å), 2 V at 2.44 Å and 4 Hf at 2.47 Å"}, "shortest_distances_of_other_pairs_Å": {"V–V": 3.41}, "lowest_mixture_of_other_formulas": [{"formula": "HfB2", "space_group": "P6/mmm", "share_of_atoms": 0.667, "formation_energy_eV_per_atom": -1.07, "structure_is_from": "the Materials Project"}, {"formula": "VB2", "space_group": "P6/mmm", "share_of_atoms": 0.333, "formation_energy_eV_per_atom": -0.774, "structure_is_from": "the Materials Project"}], "energy_above_that_mixture_meV_per_atom": 57}, "structure": {"cell": {"a": 5.331, "c": 3.407}, "sites": [["Hf", "2c", "1/3", "2/3", 0], ["V", "1a", 0, 0, 0], ["B", "6k", 0.3278, 0, 0.5]], "relaxed_in": "r²SCAN", "before_relaxation": {"source": "a guess, made by putting other elements into a known structure and scaling its cell", "space_group": "P6/mmm", "cell": {"a": 5.333, "c": 3.357}, "sites": [["Hf", "2c", "1/3", "2/3", 0], ["V", "1a", 0, 0, 0], ["B", "6k", 0.3313, 0, 0.5]]}}, "notes_on_the_results": {"notes": ["Its electrons could fill whole bands, but these overlap the next by at least 0.85 eV."]}, "run_times": {"relaxation_and_ground_state": ["The learned potential PET-OMat, first guess at the structure, which DFT may not use (9 atoms): 9 s on 4 vCPUs (AMD EPYC).", "r²SCAN single point, 8 runs: from 6 s (9 atoms, 490 k-points, light settings) to 19 s (9 atoms, 1,500 k-points, spin-polarised) on 4 vCPUs (AMD EPYC), summing to 79 s.", "r²SCAN single point, 9 runs (spin-polarised): from 8 s (18 atoms, 240 k-points, light settings) to 65 s (36 atoms, 540 k-points) on 16 vCPUs (AMD EPYC), summing to 3.4 min.", "r²SCAN relaxation, 4 runs (spin-polarised): from 8 s (9 atoms, 539 k-points, 7 steps) to 82 s (36 atoms, 540 k-points, 4 steps) on 16 vCPUs (AMD EPYC), summing to 2.2 min.", "r²SCAN single point with band energies (36 atoms, 540 k-points, bands at 162 k-points, spin-polarised): 2.5 min on 16 vCPUs (AMD EPYC).", "r²SCAN single point with density of states (36 atoms, 70 k-points, 560-point k-mesh for the density of states, spin-polarised): 49 s on 16 vCPUs (AMD EPYC).", "r²SCAN+SOC single point with density of states (36 atoms, 70 k-points, 560-point k-mesh for the density of states): 3.4 min on 16 vCPUs (AMD EPYC).", "Together these used 3.4 vCPU-hours."]}}